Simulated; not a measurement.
{"formula": "BiCuW2O8", "space_group": "P-1", "property": "point defect", "of": {"defect": "N on O's site", "site": ["O", "2i", 0.4608, 0.2968, 0.5227]}, "method": {"name": "r²SCAN supercell at one k-point, searched from several starting structures in PBEsol, corrected for its size, and set against HSE06's band edges", "program": "VASP 6.6.1, with our DFT code for the band edges and the permittivity, and pydefect 0.10.1 for the correction", "known_error": "Twenty-four acceptors' levels were 0.26 eV from measured ones on average, and mostly too deep, and localised holes were up to 0.8 eV too deep; formation energies were 0.5 eV off for Schottky and Frenkel pairs, nearly all in halides, and a like calculation of neutral oxygen vacancies was 0.8 eV off."}, "notes": ["N₂ and O₂ are taken as no richer than at 1000 K and 1 bar, and all else is at 0 K.", "Only the nearest neighbours are listed, so longer bonds may be left out.", "The remaining notes are on the crystal's structure and ground state.", "A measured crystal that otherwise matches it is reported with a distortion to a lower symmetry, which the calculated one lacks.", "r²SCAN binds monovalent Cu in oxides too weakly against divalent Cu and the metal, by about 0.1 eV for each Cu atom in our test against measurement. So it makes Cu₂O unstable against CuO and Cu, though the real one is stable.", "r²SCAN puts Cu's and Ag's filled d levels too high, so such a compound's gap is typically 0.8 to 1.5 eV too narrow, and can close.", "With spin–orbit coupling a gap in r²SCAN is usually too narrow, so it needn't be nearer the real one than the gap without."], "caution": "Some of these results are doubtful; see the notes after them.", "structure": {"cell": {"a": 5.01, "b": 6.052, "c": 6.161, "alpha": 109.45, "beta": 92.08, "gamma": 112.49}, "sites": [["Bi", "1a", 0, 0, 0], ["Cu", "1f", 0.5, 0, 0.5], ["W", "2i", 0.2443, 0.4767, 0.6667], ["O", "2i", 0.003, 0.254, 0.7759], ["O", "2i", 0.032, 0.6899, 0.6623], ["O", "2i", 0.4608, 0.2968, 0.5227], ["O", "2i", 0.4965, 0.7255, 0.9244]], "relaxed_in": "r²SCAN", "starting_structure": "a measured one from the Crystallography Open Database"}, "values": {"host_band_gap_eV": 2.35, "stable_charges": [0, -1], "further_charges_may_be_stable": true, "transition_levels": [{"charges": "0/-1", "above_valence_band_eV": 0.57, "below_conduction_band_eV": 1.78, "kind": "hole localised at the defect"}], "formation_energy_with_fermi_level_at_valence_band_top_eV": {"0": 3.02, "-1": 3.59}, "formation_energy_with_fermi_level_in_mid_gap_eV": 2.41, "growth_for_these_energies": {"favours_the_defect": "most", "chemical_potentials_from_elements_at_0_K_eV": {"N": -1.03, "O": -1.54}, "in_equilibrium_with": ["the phases into which the crystal would decompose, in its place", "elemental Cu", "N₂ gas at 1000 K and 1 bar", "solid CuO from the Materials Project"]}, "unpaired_electrons": {"0": 1, "-1": 0}, "capture_of_a_carrier": {"charge_before": 0, "captures": "electron", "zero_phonon_line_eV": 1.78, "relaxation_energy_eV": 0.54, "mean_phonon_energy_meV": 45, "huang_rhys_factor": null, "classical_barrier_to_nonradiative_capture_eV": 0.72, "emission_peak_if_radiative_eV": 1.24, "emission_width_at_300_K_eV": 0.44}}, "ground_state": {"method": "r²SCAN", "program": "our DFT code", "energy_above_hull_meV_per_atom": 28, "magnetic_order": "none"}, "notes_on_the_results": {"notes": ["Charges from +1 to −1 were calculated, in a supercell of 60 atoms whose images lie 9.5 Å apart. There, at one mean-value k-point, away from Γ, VASP relaxed ten defect structures with PBEsol, and then, with r²SCAN, the best at each charge that the defect held. A relaxation stops, often at its first step in the second functional, once it is predicted to gain under 4 meV more in the first or 8 meV in the second, and that gain is counted. One that runs out of steps may have up to 50 meV left. The size correction (after Kumagai and Oba) uses a static permittivity of 20 to 78 by axis. Of three sites it is on the one that is lowest at a charge of −1, by 0.17 and 0.28 eV in PBEsol. Its other charges were started only there, and on another site its levels may differ. Of the eight sites that O has, only three were calculated.", "Aligned by the mean electrostatic potential, HSE06's valence-band top lies 0.72 eV below r²SCAN's, and its conduction-band bottom 0.33 eV above r²SCAN's, whose gap is 1.29 eV with the supercell's settings. These values leave out spin–orbit coupling, which narrows the ground state's gap by 0.41 eV. Unless it is said below, a deep level stays put while those edges move, so its depth changes by that edge's shift.", "At the level (0/−1) the hole is localised on a single Cu (one with 2 O neighbours). Its energy is taken from the orbital that it empties, in the distorted cell with that orbital filled, since r²SCAN would spread it out, and moves with the valence-band top from r²SCAN to HSE06. It isn't known whether the defect can turn positive, since no starting structure put a second hole into the first one's distortion.", "At a charge of −1, it has 1 Cu at 1.81 Å and 2 W at 1.81 to 2.16 Å, where O had 1 Cu at 1.84 Å and 2 W at 1.87 to 2.25 Å. At a charge of 0 the defect has the localised hole. 69% of its orbital is on one Cu. The Cu's 2 bonds to O, of 1.84 Å, lengthen by 0.06 Å. Farther out, two O at 2.52 to 2.57 Å move most, by 0.36 to 0.40 Å inwards.", "These energies put the crystal 28 meV per atom above its competing phases of other formulas, which is within the functional's error, so it is taken as level with them, which narrows the chemical potentials' range or fixes them.", "At a charge of 0 the defect can capture an electron from the conduction-band bottom, which frees 1.78 eV. The atoms then move, by 6.8 amu^½ Å in mass-weighted distance, and give 0.54 eV to phonons, so the emission peaks at 1.24 eV. Of that relaxation, 0.25 eV is the correction for the cell's size, mostly for the ions' polarisation beyond it. The motion and its forces are only those within the cell. By the forces that set off that motion, the phonons' mean energy is 45 meV, and so the Huang–Rhys factor is 12. That makes the band 0.36 eV wide at half its height in the cold, and 0.44 eV at 300 K. The two states' parabolas cross 0.72 eV up, which is the classical barrier to capture without light. Any error in HSE06's gap passes into these energies. Stiff modes rule the phonons' mean energy, and far softer ones the atoms' motion, so that Huang–Rhys factor can't be trusted. The electron is taken from its band's edge, though by this method it first traps itself in this crystal, by 0.27 eV, which would lower the zero-phonon line by as much. In our tests in GaN, this method's emission peaks were 0.15 to 0.9 eV too low.", "The remaining notes are on the crystal's structure and ground state.", "The crystal's relaxation began in space group P1 with 12 atoms in the primitive cell, and ended within 0.03 Å of the higher symmetry of space group P-1."]}, "run_times": {"this_property": ["Our DFT code, r²SCAN single point (12 atoms, 64 k-points): 11 s on 4 vCPUs (AMD EPYC).", "Our DFT code, r²SCAN single point (12 atoms, 240 k-points): 10 s on 16 vCPUs (AMD EPYC).", "Our DFT code, HSE06 single point with band energies (12 atoms, 120 k-points, bands at 5 k-points): 4.8 min on 16 vCPUs (AMD EPYC).", "Our DFT code, r²SCAN single point with band energies (12 atoms, 120 k-points, bands at 4 k-points): 25 s on 4 vCPUs (AMD EPYC).", "Our DFT code, r²SCAN DFPT Γ-point phonons, permittivity and Born charges with their ground state (12 atoms, 150 k-points, further k-points of its own for the field's response): 81 s on 16 vCPUs (AMD EPYC).", "pydefect, finite-size charge corrections, 13 runs: 2 to 4 s each on 4 vCPUs, summing to 36 s.", "Its runs, timed or not, include those on the perfect crystal, and any on an element, but not those behind its hull of competing phases."]}}